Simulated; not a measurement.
{"formula": "LiLu2S3", "space_group": "Immm", "property": "relaxed structure and formation energy", "method": {"name": "r²SCAN", "program": "dft", "known_error": "On compounds other than oxides and halides in our tests, it missed measured formation enthalpies by 0.06 eV per atom and volumes by 1.6% on average. Its competing phases and elements may have used any of our builds. Put on one zero, their energies agreed within 0.13 meV per atom in nine of ten, but about one magnetic run in fifty ended in another state."}, "notes": ["A learned potential took the relaxation's first steps, and DFT finished it. No distortion of lower symmetry was looked for, except any that an order of spins or orbitals brings, so the crystal may be unstable against one.", "The hull is built from a list of measured and predicted phases of these elements, in the same method. Most of those were relaxed by a learned potential and then loosely by DFT, which in a few left the potential's cell as it was.", "The states at the Fermi level are averaged over about 0.1 eV.", "A label such as S1 counts that element's sites, in the structure's order.", "The formation energy is relative to bcc Li, hcp Lu (ferromagnetic in r²SCAN, unlike the real metal; the moments lower that metal by about 25 meV per Lu atom) and orthorhombic S₈.", "Our list of phases has no other structure of this formula, so none was compared."], "structure": {"cell": {"a": 3.772, "b": 5.339, "c": 11.381}, "sites": [["Li", "2a", 0, 0, 0], ["Lu", "4i", 0, 0, 0.3361], ["S", "2d", 0.5, 0, 0.5], ["S", "4j", 0.5, 0, 0.1653]], "relaxed_in": "r²SCAN", "before_relaxation": {"source": "a calculated one, made by putting other elements into a structure from the Materials Project or the Crystallography Open Database and relaxing it with the learned potential PET-OMat", "space_group": "Immm", "cell": {"a": 3.778, "b": 5.353, "c": 11.393}, "sites": [["Li", "2a", 0, 0, 0], ["Lu", "4i", 0, 0, 0.3356], ["S", "2d", 0.5, 0, 0.5], ["S", "4j", 0.5, 0, 0.1652]]}}, "values": {"formation_energy_eV_per_atom": -2.098, "energy_above_hull_meV_per_atom": 0, "cohesive_energy_eV_per_atom": 5.28, "band_gap_eV": 0.0, "states_at_fermi_level_per_eV_per_atom": 0.24, "unenhanced_sommerfeld_coefficient_mJ_per_K2_per_mol_of_atoms": 0.56, "density_g_per_cm3": 6.56, "volume_Å3_per_atom": 19.1, "magnetic_order": "none", "dimensions_of_bonding": 3, "is_polar": false, "nearest_neighbours_Å": {"Lu–S": 2.65, "Li–S": 2.66}, "neighbours": {"Li": "6 S (4 at 2.66 and 2 at 2.67 Å) [LiS₆ octahedron]", "Lu": "6 S (2 at 2.65, 2 at 2.67 and 2 at 2.71 Å) [LuS₆ octahedron]", "S1": "4 Lu at 2.65 Å and 2 Li at 2.67 Å", "S2": "2 Li at 2.66 Å and 4 Lu (2 at 2.67 and 2 at 2.71 Å)"}, "shortest_distances_of_other_pairs_Å": {"Lu–Lu": 3.73, "Li–Lu": 3.76, "Li–Li": 3.77}, "lowest_mixture_of_other_formulas": [{"formula": "Li3Lu5S8", "space_group": "R-3m", "share_of_atoms": 0.889, "formation_energy_eV_per_atom": -2.101, "structure_is_by_analogy": true}, {"formula": "LuS", "space_group": "Fm-3m", "share_of_atoms": 0.111, "formation_energy_eV_per_atom": -2.068, "structure_is_from": "the Materials Project"}], "energy_above_that_mixture_meV_per_atom": 0}, "notes_on_the_results": {"notes": ["Through its 6 S, Li shares edges with 2 Li and 10 Lu, and corners with 2 Li (Li–S–Li 180°) and 4 Lu. Through its 6 S, Lu shares edges with 5 Li and 7 Lu, and corners with 2 Li and 4 Lu (Lu–S–Lu 179 to 180°).", "No lower state came from starting with parallel spins."]}, "run_times": {"relaxation_and_ground_state": ["r²SCAN single point, 5 runs (6 atoms): from 8 s (320 k-points, light settings) to 22 s (320 k-points, spin-polarised, light settings) on 4 vCPUs (Intel Xeon), summing to 80 s.", "r²SCAN relaxation (6 atoms, 320 k-points, 5 steps): 17 s on 4 vCPUs (Intel Xeon).", "r²SCAN single point with band energies (6 atoms, 432 k-points, bands at 307 k-points): 11 s on 16 vCPUs (Intel Xeon).", "Together these used 9.4 vCPU-minutes."]}}